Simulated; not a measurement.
{"formula": "Cs2UNb3O12", "space_group": "R-3m", "property": "relaxed structure and formation energy", "method": {"name": "r²SCAN", "program": "dft", "known_error": "On compounds of Pa to Cm in our tests, with or without rVV10, it missed over 50 measured formation enthalpies by 0.07 to 0.08 eV per atom and 147 volumes by 2.2% on average. Its competing phases and elements may have used any of our builds. Put on one zero, their energies agreed within 0.13 meV per atom in nine of ten, but about one magnetic run in fifty ended in another state."}, "notes": ["A learned potential took the relaxation's first steps, and DFT finished it. No distortion of lower symmetry was looked for, except any that an order of spins or orbitals brings, so the crystal may be unstable against one.", "The values with spin–orbit coupling rest on a further run, with no atom moved and the spins started along c. All the others leave it out. With Pa to Cm we haven't tested the coupling's effect on the formation energy against measurement, and it can differ much between functionals and between programs.", "The hull is built from a list of measured and predicted phases of these elements, in the same method. Most of those were relaxed by a learned potential and then loosely by DFT, which in a few left the potential's cell as it was.", "In our tests the cohesive energies of 22 transition metals missed by 0.4 eV per atom on average, and a compound carries its elements' errors in proportion.", "In our tests the cohesive energies of Th to Cm missed by up to 1 eV per atom.", "The states at the Fermi level are averaged over about 0.1 eV.", "A label such as O1 counts that element's sites, in the structure's order.", "The formation energy is relative to bcc Cs, α-U, bcc Nb and O₂ molecules.", "Our list of phases has no other structure of this formula, so none was compared.", "Uranium has no stable isotope, so this crystal is radioactive.", "Without a U, r²SCAN can turn an insulating oxide or halide with moments into a metal.", "r²SCAN can give a metal moments that are too large, or that the real one lacks, and can choose the wrong order."], "caution": "Some of these results are doubtful; see the notes after them.", "structure": {"cell": {"a": 7.448, "c": 18.983}, "sites": [["Cs", "6c", 0, 0, 0.3849], ["U", "3a", 0, 0, 0], ["Nb", "9d", 0.5, 0, 0.5], ["O", "18h", 0.1241, 0.8759, 0.1838], ["O", "18h", 0.1288, 0.8712, 0.9361]], "relaxed_in": "r²SCAN", "before_relaxation": {"source": "a calculated one from the Alexandria database", "space_group": "R-3m", "cell": {"a": 7.561, "c": 19.186}, "sites": [["Cs", "6c", 0, 0, 0.3837], ["U", "3a", 0, 0, 0], ["Nb", "9d", 0.5, 0, 0.5], ["O", "18h", 0.124, 0.876, 0.1844], ["O", "18h", 0.1276, 0.8724, 0.9362]]}}, "values": {"formation_energy_eV_per_atom": -2.789, "energy_above_hull_meV_per_atom": 70, "cohesive_energy_eV_per_atom": 6.13, "band_gap_eV": 0.0, "states_at_fermi_level_per_eV_per_atom": 0.37, "unenhanced_sommerfeld_coefficient_mJ_per_K2_per_mol_of_atoms": 0.87, "density_g_per_cm3": 5.32, "volume_Å3_per_atom": 16.89, "magnetic_order": "ferromagnetic", "kind_of_order_is_decided_in_this_method": false, "net_moment_μB_per_formula_unit": 0.59, "formation_energy_with_spin_orbit_eV_per_atom": -2.81, "band_gap_with_spin_orbit_eV": 0.0, "dimensions_of_bonding": 3, "is_polar": false, "nearest_neighbours_Å": {"Nb–O": 1.96, "U–O": 2.06, "Cs–O": 3.28}, "neighbours": {"Cs": "15 O at 3.28 to 3.76 Å [3 more O at 4.14 Å]", "U": "6 O at 2.06 Å [UO₆ octahedron]", "Nb": "6 O (4 at 1.96 and 2 at 2.01 Å) [NbO₆ octahedron]", "O1": "2 Nb at 1.96 Å (143° apart) and 2 Cs at 3.28 and 3.69 Å", "O2": "1 Nb at 2.01 Å, 1 U at 2.06 Å and 3 Cs (1 at 3.43 and 2 at 3.76 Å)"}, "shortest_distances_of_other_pairs_Å": {"Nb–Nb": 3.72, "U–Nb": 3.83}, "lowest_mixture_of_other_formulas": [{"formula": "CsUNbO6", "space_group": "P2_1/c", "share_of_atoms": 0.5, "formation_energy_eV_per_atom": -3.029, "structure_is_from": "the Materials Project"}, {"formula": "Cs2Nb4O11", "space_group": "Pnna", "share_of_atoms": 0.472, "formation_energy_eV_per_atom": -2.846, "structure_is_from": "the Materials Project"}, {"formula": "O2", "space_group": "C2/m", "share_of_atoms": 0.028, "formation_energy_eV_per_atom": -0.028, "structure_is_from": "the Materials Project"}], "energy_above_that_mixture_meV_per_atom": 70}, "notes_on_the_results": {"notes": ["Through its 6 O, U shares corners with 6 Nb. Through its 6 O, Nb shares corners with 2 U and 4 Nb (Nb–O–Nb 143°). That count leaves out Cs.", "The magnetic order is undecided, since the lowest states are too close to rank with confidence.", "Its Fermi level lies about 0.3 eV below a gap of about 1.9 eV, with 1 hole between them for every 18 atoms.", "Its states at the Fermi level have no value with spin–orbit coupling, since the ground state and the further runs with it and without it don't all have the same net moment, which may or may not be the coupling's doing."]}, "run_times": {"relaxation_and_ground_state": ["The learned potential PET-OMat, first guess at the structure, which DFT may not use (18 atoms): 12 s on 4 vCPUs (AMD EPYC).", "r²SCAN single point, 4 runs (18 atoms): from 11 s (108 k-points, light settings) to 46 s (108 k-points, spin-polarised, light settings) on 4 vCPUs (Intel Xeon), summing to 2.0 min.", "r²SCAN single point, 8 runs: from 12 s (18 atoms, 128 k-points, spin-polarised, light settings) to 2.0 min (36 atoms, 54 k-points, spin-polarised, light settings) on 16 vCPUs, summing to 6.2 min.", "r²SCAN relaxation (18 atoms, 5×5×5 k-mesh, spin-polarised, 6 steps): 1.9 min on 16 vCPUs (Intel Xeon).", "r²SCAN single point with band energies, 2 runs (18 atoms, 7×7×7 k-mesh, spin-polarised): 13 s (bands at 18 k-points) and 29 s (bands at 101 k-points) on 16 vCPUs.", "r²SCAN single point with density of states (18 atoms, 4×4×4 k-mesh, 8×8×8 k-mesh for the density of states, spin-polarised): 21 s on 16 vCPUs (Intel Xeon).", "r²SCAN+SOC single point with density of states (18 atoms, 4×4×4 k-mesh, 8×8×8 k-mesh for the density of states): 73 s on 16 vCPUs (Intel Xeon).", "Together these used 2.9 vCPU-hours."]}}